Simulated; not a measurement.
{"formula": "NpTa4O12", "space_group": "I4/mmm", "property": "band gap", "method": {"name": "HSE06, without phonons or spin–orbit coupling", "program": "dft", "known_error": "We have no test on such magnets, and in our tests on four magnetic dioxides of actinides HSE06 missed the measured gap by 0.3 eV on average."}, "notes": ["The least direct gap is taken within one spin.", "Spin–orbit coupling, which is left out, splits a partly filled f shell, and may change this gap markedly.", "Coordinates of k are in the reciprocal axes of the conventional cell.", "The remaining notes are on the crystal's structure and ground state.", "A partly filled 5f shell has several states in r²SCAN, and a calculation can end in one that is up to 0.1 eV per atom above the lowest, with another gap and another ranking of the magnetic orders.", "The ground state's moments on neptunium are the spins alone, without the orbital moments that spin–orbit coupling brings. The real moments on neptunium, and their order, may be quite different, or they may vanish.", "r²SCAN puts the filled 5f levels of neptunium too high and the empty ones too low, so the real gap may be much wider than r²SCAN's, as it was by 1.5 to 2 eV in our tests of three dioxides.", "r²SCAN can choose the wrong magnetic order, or give one to a crystal that really has none."], "caution": "The crystal's structure or ground state is in some doubt; see the notes after the results.", "structure": {"cell": {"a": 7.809, "c": 7.624}, "sites": [["Np", "2a", 0, 0, 0], ["Ta", "8f", 0.25, 0.25, 0.25], ["O", "8h", 0.2837, 0.2837, 0], ["O", "16n", 0, 0.239, 0.1967]], "relaxed_in": "r²SCAN", "starting_structure": "a calculated one from the Alexandria database"}, "values": {"band_gap_eV": 3.56, "gap_type": "indirect, but nearly direct", "valence_top_at": "zone-boundary point k = (1, 0, 0)", "conduction_bottom_at": "Γ", "least_direct_gap_eV": 3.58, "least_direct_gap_at": "zone-boundary point k = (1, 0, 0)", "band_gap_with_spin_orbit_eV": null}, "ground_state": {"method": "r²SCAN", "program": "dft", "energy_above_hull_meV_per_atom": 52, "band_gap_eV": 1.57, "band_gap_with_spin_orbit_eV": 1.27, "magnetic_order": "ferromagnetic", "kind_of_order_is_decided_in_this_method": false}, "notes_on_the_results": {"notes": ["Both edges belong to the majority spin.", "HSE06 with spin–orbit coupling isn't set up here for magnets. The change that the coupling makes in r²SCAN would leave a gap of 3.26 eV, but what it does to this partly filled shell there needn't hold in HSE06.", "The remaining notes are on the crystal's structure and ground state.", "The magnetic order is undecided, since the lowest states are too close to rank with confidence."]}, "run_times": {"this_property": ["HSE06 single point with band energies, 2 runs (17 atoms, 3×3×3 k-mesh, bands at 6 k-points, spin-polarised): 1.7 to 1.9 min each on 16 vCPUs (Intel Xeon).", "PBEsol+U single point, 2 runs (17 atoms, 16 k-points, spin-polarised): 12 to 20 s each on 4 vCPUs (Intel Xeon).", "PBEsol+U search for the lowest filling of the orbitals (17 atoms, 16 k-points, spin-polarised, light settings): 54 s on 4 vCPUs (Intel Xeon).", "Together these used 63 vCPU-minutes."]}}